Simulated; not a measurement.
{"material": "amorphous Ta₆₀Ti₄₀ oxide", "nominal_atomic_percent": {"O": 69.7, "Ta": 18.18, "Ti": 12.12}, "how_its_cells_were_made": "The learned potential PET-MAD-S 1.6 cooled 6 melts of about 99 atoms (starting temperature 3900 to 4400 K) at 86 to 96 K/ps, with its pressure corrected to DFT's, to 45% of their starting temperature, and then to 300 K in a few ps. VASP, in r²SCAN+rVV10 without spin, then relaxed each glass's atoms and volume at 0 K. Springs kept the hot anions from pairing. So fast a quench leaves more disorder than a real glass has, and the composition may really crystallise or unmix.", "cell": "Number 2 of 6. One cell's values scatter about the glass's.", "atoms_in_the_cell": {"O": 69, "Ta": 18, "Ti": 12}, "structure": {"method": "A learned potential's quench, last relaxed in r²SCAN+rVV10 by our DFT code.", "cubic_cell_side_angstrom": 10.827, "positions_angstrom": {"O": [[10.14, 6.82, 5.59], [5.09, 10.66, 8.08], [9.94, 10.78, 5.95], [0.5, 3.36, 10.22], [0.1, 9.7, 3.41], [4.03, 5.77, 2.94], [2.67, 3.96, 1.05], [7.83, 0.56, 7.69], [5.74, 2.29, 2.1], [7.78, 2.38, 3.83], [10.22, 10.14, 8.45], [1.58, 6.43, 1.33], [2.7, 2.83, 9.03], [3.07, 4.88, 7.22], [2.14, 6.16, 9.56], [3.2, 10.03, 6.16], [3.67, 8.19, 1.64], [4.12, 7.56, 10.08], [6.07, 4.51, 4.83], [6.76, 5.06, 0.04], [0.81, 1.13, 0.48], [1.71, 8.16, 4.61], [9.7, 7.33, 8.16], [5.81, 10.73, 2.18], [5.08, 10.03, 10.8], [5.88, 8.28, 3.48], [0.38, 4.91, 7.39], [1.88, 7.3, 7.29], [4.21, 7.0, 5.25], [8.42, 3.98, 9.13], [4.32, 7.98, 7.67], [1.05, 3.45, 5.51], [8.98, 8.73, 4.34], [9.55, 0.72, 2.29], [1.59, 9.26, 1.2], [6.96, 6.94, 5.35], [9.0, 2.44, 6.45], [9.03, 2.73, 1.05], [7.68, 9.14, 9.25], [3.63, 1.39, 0.35], [7.36, 0.57, 0.15], [10.48, 5.55, 9.91], [2.84, 3.54, 3.72], [3.36, 2.03, 6.47], [9.87, 9.96, 0.3], [9.34, 5.15, 1.14], [6.18, 1.74, 5.57], [5.93, 2.55, 10.02], [6.5, 3.5, 7.3], [4.47, 0.62, 4.24], [0.46, 7.85, 10.16], [10.44, 1.69, 4.23], [5.92, 9.86, 5.93], [7.52, 10.64, 4.08], [6.53, 7.8, 0.84], [2.56, 9.43, 9.64], [0.91, 5.7, 4.01], [7.89, 8.67, 6.72], [4.84, 5.07, 9.14], [8.92, 7.43, 0.12], [7.06, 6.1, 8.17], [0.52, 3.34, 2.55], [0.66, 1.92, 7.58], [10.1, 7.19, 2.42], [1.9, 0.84, 2.93], [9.38, 4.18, 4.15], [9.51, 1.68, 9.47], [8.61, 4.97, 6.3], [6.98, 5.95, 2.77]], "Ta": [[9.82, 1.05, 7.58], [9.13, 0.88, 0.3], [2.97, 8.17, 6.01], [7.52, 3.32, 5.66], [5.34, 8.91, 1.68], [7.65, 6.23, 1.06], [2.09, 2.52, 10.79], [6.51, 4.11, 9.07], [5.49, 1.22, 0.56], [3.65, 6.29, 8.46], [10.54, 4.9, 5.46], [2.12, 3.21, 7.24], [5.62, 6.14, 4.13], [4.59, 0.57, 6.09], [2.37, 5.0, 2.64], [10.74, 7.76, 4.03], [9.45, 10.72, 4.16], [9.51, 8.79, 9.54]], "Ti": [[9.52, 2.76, 2.93], [2.41, 7.92, 0.15], [6.91, 9.96, 7.74], [4.22, 9.3, 9.23], [8.12, 6.7, 6.98], [0.81, 10.65, 1.82], [1.42, 2.34, 3.8], [9.64, 3.89, 10.43], [10.61, 6.58, 0.67], [7.12, 8.83, 4.95], [0.49, 6.39, 8.49], [6.16, 1.21, 3.59]]}}, "density": {"method": "The volume that VASP's r²SCAN+rVV10 gave after the learned potential's quench.", "known_error": "It was 4% from the measured density (root mean square) in 45 oxide glasses and dense films.", "g_per_cm3": 6.46}, "thermal_conductivity": {"method": "Calculated by the harmonic theory of Allen and Feldman, in r²SCAN+rVV10 without spin, by our plane-wave PAW DFT code. That relaxed the cell's atoms again at its volume, to 0.003 eV/Å, and found its force constants by perturbation theory, at 500 eV and Γ. They were interpolated to 4×4×4 wavevectors, with the long-ranged forces of the Born charges. A mode's diffusivity sums its couplings to the others by the heat flux, and we gave that sum's delta function a Gaussian's standard deviation of 1.2 meV, which is four spacings of the lower half of the modes. The modes have Bose–Einstein statistics, and the structure is frozen at every temperature. Anharmonicity, the long free paths of sound waves, any electrons' heat and a film's interfaces are left out.", "known_error": "It usually reads low, and it failed its check on films. For about 55 bulk oxide glasses at room temperature, it gave a median 0.8 of the measured value, and 0.65 to 1.1 for eight in ten. About a quarter of those were measured as diffusivities, which we multiplied by our own heat capacities. For 19 oxide and nitride films the median was 0.8 too, but that range was 0.5 to 1.6, and it predicted the changes between one laboratory's films no better than assuming none. In–Zn and In–Ga–Zn oxides read 0.45 to 0.75, and no oxide of Hf or Zr could be checked. Other temperatures are nearly unchecked, and the cold values can be much lower still, as Si₃N₄'s was at 100 K.", "cautions": ["Some of these results are doubtful; see the notes after them."], "at_300_k_w_per_m_k": 0.835, "along_x_y_and_z_at_300_k_w_per_m_k": [0.792, 0.845, 0.87], "by_temperature_w_per_m_k": {"100 K": 0.405, "150 K": 0.569, "200 K": 0.688, "250 K": 0.773, "300 K": 0.835, "400 K": 0.915, "500 K": 0.961, "600 K": 0.99}, "notes_on_the_results": {"cautions": ["In this cell, some interpolated modes away from Γ are imaginary, and are left out."]}}, "dielectric_response": {"method": "Perturbation theory in r²SCAN+rVV10 by our DFT code, on a shifted 2×2×2 mesh, with the ions' part from the harmonic modes at Γ. One soft mode can dominate that part in a cell.", "known_error": "These weren't themselves checked against measurements. In 356 oxide cells both constants were a median 2% above those of a method in VASP, whose static constant erred by about 25% against measured oxides. That one was 1.6 to 1.8 times too high for five of nine films with much La or Zr, and only 0.4 to 0.6 of the four highest measured constants, those of Nb₂O₅, SrTa₂O₆, LaLuO₃ and a bismuth borate.", "electronic_dielectric_constant": 4.81, "static_dielectric_constant": 32.9, "mean_born_charges_e": {"O": -2.6, "Ta": 6.67, "Ti": 4.97}}, "run_times": ["r²SCAN+rVV10 relaxation, perturbation theory with a field and Allen–Feldman sums in our DFT code (99 atoms): 537 s on 16 vCPUs (AMD EPYC)."]}